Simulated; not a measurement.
{"formula": "Zr2AuIn", "space_group": "I4/mmm", "property": "plasma frequency and Fermi velocity", "method": {"name": "r²SCAN", "program": "The DFT code and BoltzTraP2 26.3.1", "known_error": "In our tests on 28 metals, its plasma frequencies missed the measured ones by 13% in the median and were mostly too high, most of all in the magnets Fe and FeSn, at 1.7 and 2.6 times the measured."}, "notes": ["BoltzTraP2 interpolated the bands from 2770 irreducible k-points. The sums over the Fermi surface are at 300 K, without spin–orbit coupling. The plasma frequency is Drude's, unscreened. All electrons are taken to have one mean free path λ, which isn't calculated. Correlations that make electrons heavier are left out.", "These are the figures of the magnetic order that is given, and can change much with that order."], "caution": "The crystal's structure or ground state is in some doubt; see the notes after the results.", "structure": {"cell": {"a": 4.375, "c": 8.621}, "sites": [["Zr", "4d", 0, 0.5, 0.25], ["Au", "2a", 0, 0, 0], ["In", "2b", 0, 0, 0.5]], "relaxed_in": "r²SCAN", "starting_structure": "a calculated one from the Alexandria database"}, "values": {"plasma_frequency_eV": 4.3, "rms_fermi_velocity_1e5_m_per_s": 4.55, "resistivity_times_mean_free_path_1e-16_ohm_m2": 13.1, "lowest_plasma_frequency_eV": 3.19, "highest_plasma_frequency_eV": 4.75, "resistivity_times_mean_free_path_along_best_axis_1e-16_ohm_m2": 10.6, "resistivity_times_mean_free_path_along_worst_axis_1e-16_ohm_m2": 24.5}, "ground_state": {"method": "r²SCAN", "program": "dft", "energy_above_hull_meV_per_atom": 43, "magnetic_order": "antiferromagnetic"}, "notes_on_the_results": {"notes": ["The plasma frequency is 4.75 eV in the ab plane and 3.19 along c, with a root mean square of 4.30. On their own k-mesh, these sums have 0.70 states per eV and atom at the Fermi level.", "The resistivity times λ is 10.6 × 10⁻¹⁶ Ω m² in the ab plane and 24.5 along c, with a harmonic mean of 13.1.", "The remaining notes are on the crystal's structure and ground state.", "Another structure of this formula, one from Alexandria in space group P4/mmm, lies 18 meV per atom below the crystal.", "Only some starts reach its moments, and DFT often gives such a metal moments that the real one lacks, so this one's may not be real.", "In its magnetic order, a distortion shifts atoms by up to 0.01 Å, which is averaged out in the structure that is given."]}, "run_times": {"this_property": ["r²SCAN single point with band energies, 11 runs (8 atoms, 1,600 k-points, spin-polarised): from 43 s (bands at 134 k-points) to 3.0 min (bands at 692 k-points) on 16 vCPUs, summing to 18 min.", "BoltzTraP2, band interpolation and Boltzmann transport, 4 runs (8 atoms, 14 bands): from 13 s (134 irreducible k-points) to 1.8 min (2,770 irreducible k-points) on 4 vCPUs (AMD EPYC), summing to 2.7 min.", "Together these used 5.0 vCPU-hours."]}}